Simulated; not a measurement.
{"guest": "Ag", "face": "CsCl-type RuSi(110)", "about": "Ag in place of Ru, from the face inwards. That bears on whether it gathers at the face of a growing film of RuSi, or is buried in it. The face was cut from the crystal with a = 2.93 Å, with Ru and Si outermost.", "method": "Plane-wave PAW DFT in VASP 6.6.1, with its usual datasets at 450 eV. rev-vdW-DF2 made the structures, from the proposals of the learned potential PET-MAD. RPBE, BEEF-vdW and r²SCAN+rVV10 are single points on those, with all lengths scaled to each one's own lattice. The face is an ideal one, in a small cell with no other defect, and energies are electronic unless they say otherwise. The slab is Ru36Si36, 10.4 Å thick with its lowest 24 atoms held, in a cell of 0.73 nm² by 23.9 Å. Its k-mesh is 3×3 for structures and 4×4 shifted for energies, which are extrapolated from a Gaussian smearing of 0.2 eV, and have a dipole correction. The slab's runs have no spin, and each state was tested for a magnet from one start in rev-vdW-DF2. Against rev-vdW-DF2's, lengths are +0.6% in RPBE, +0.3% in BEEF-vdW, -0.6% in r²SCAN+rVV10. The guest is counted from solid Ag, and the atom that it replaces from solid Ru, which needn't be in equilibrium with this compound.", "search": "One Ru atom was replaced in each of 3 of its planes. At each site, PET-MAD relaxed 32 starts up to 1.5 Å off the site, and DFT the lowest one or two that stayed within 2.4 Å of it and left the other atoms on theirs. Any structure in which whole planes of the film had slid was set aside, even if lower, since these values are for the unfaulted film. The guest may be lower between the atoms, on top of the face, or where a neighbour has filled the site, none of which is sought here, and nor is any barrier.", "known_errors": ["Our check against measurements, mostly quoted ones, had only lone atoms in pure metals, with no halogen and only two on a lattice site. It added the interstitials' zero-point energies. For the deepest H's energy against the enthalpy of solution in the bulk, in 14 cases (H), rev-vdW-DF2 was off by a mean 0.11 eV (24% of their mean size), and by 21% in the changes between them, which met our mark. The first figure is 42% in RPBE, 52% in BEEF-vdW and 23% in r²SCAN+rVV10. For the face's state against the deepest, beside the enthalpy of segregation, in 15 cases (C, S, Si and H), rev-vdW-DF2 was off by a mean 0.29 eV (23% of their mean size), and by 56% in the changes between them, which missed our mark. The first figure is 25% in RPBE, 25% in BEEF-vdW and 30% in r²SCAN+rVV10. Those on a lattice site were off by 0.70 eV (50%) and 0.75 eV (79%), against measurements that we had marked beforehand as weak.", "In random samples, the differences between a case's states and tops moved by a mean 0.01 eV (1% of their mean size) and at most 0.10 eV, in 174 cases, with two more k-points each way in rev-vdW-DF2. Lone atoms' formation energies then moved by a mean 0.01 eV (1% of their mean size) and at most 0.14 eV, in 171 cases. The Bader charges' grid wasn't tested.", "Our DFT code, a second code with its own datasets, differed on the energies between states and tops by a mean 0.02 eV (1% of their mean size) and at most 0.14 eV, in 122 cases, and in r²SCAN+rVV10 by a mean 0.02 eV (1% of their mean size) and at most 0.15 eV, in 122 cases. It didn't repeat the formation energies.", "On lattice sites, a larger slab moved those differences in rev-vdW-DF2 by a mean 0.11 eV (13% of their mean size) and at most 0.53 eV, in 18 cases, and the formation energies by a mean 0.09 eV (5% of their mean size) and at most 0.59 eV, in 20 cases.", "Between the atoms, a larger slab moved those differences in rev-vdW-DF2 by a mean 0.08 eV (4% of their mean size) and at most 0.37 eV, in 9 cases, and the formation energies by a mean 0.05 eV (4% of their mean size) and at most 0.20 eV, in 9 cases.", "With three times the starts, on the same potential, 1 of 119 states and 1 of 15 tops were new or over 0.05 eV lower."], "sites": [{"site_under_the_outermost_atoms_Å": 0.2, "the_guest_lies": "in the site", "formation_energy_eV": {"rev-vdW-DF2": 1.03, "RPBE": 1.13, "BEEF-vdW": 1.24, "r²SCAN+rVV10": 1.36, "range": "0.33 eV, 28% of their mean size", "signs": "agree"}, "energy_over_that_at_4.2_Å_eV": {"rev-vdW-DF2": -1.99, "RPBE": -2.03, "BEEF-vdW": -2.07, "r²SCAN+rVV10": -2.22, "range": "0.23 eV, 11% of their mean size", "signs": "agree"}, "in_rev-vdW-DF2": {"move_off_the_site_Å": 0.47, "height_over_the_clean_face's_outermost_atoms_Å": 0.3, "nearest_neighbours_Å": {"Si": [2.65, 2.66, 2.72, 2.72, 2.86, 2.86], "Ru": [2.97, 2.97, 3.17, 3.17]}, "bader_charge_e": -0.09, "largest_move_of_a_film_atom_Å": 0.18, "it_and_its_neighbours_Å": "Ag 0.00 0.00 0.30; Si -1.45 -2.21 0.01; Si 1.44 2.21 0.02; Si 2.58 -0.80 0.00; Si -2.58 0.80 0.01; Si -0.51 1.42 -2.13; Si 0.51 -1.42 -2.13; Ru -1.00 2.75 -0.16; Ru 1.00 -2.75 -0.16; Ru -1.86 -0.66 -2.18; Ru 1.86 0.65 -2.18"}}, {"site_under_the_outermost_atoms_Å": 2.2, "the_guest_lies": "in the site", "formation_energy_eV": {"rev-vdW-DF2": 2.36, "RPBE": 2.56, "BEEF-vdW": 2.68, "r²SCAN+rVV10": 2.85, "range": "0.49 eV, 19% of their mean size", "signs": "agree"}, "energy_over_that_at_4.2_Å_eV": {"rev-vdW-DF2": -0.65, "RPBE": -0.6, "BEEF-vdW": -0.63, "r²SCAN+rVV10": -0.73, "range": "0.13 eV, 20% of their mean size", "signs": "agree"}, "in_rev-vdW-DF2": {"move_off_the_site_Å": 0.07, "height_over_the_clean_face's_outermost_atoms_Å": -2.14, "nearest_neighbours_Å": {"Si": [2.62, 2.62, 2.64, 2.64, 2.65, 2.65, 2.89, 2.89], "Ru": [2.8, 2.81, 2.9, 2.9, 2.9, 2.9]}, "bader_charge_e": -0.23, "largest_move_of_a_film_atom_Å": 0.3, "it_and_its_neighbours_Å": "Ag 0.00 0.00 -2.14; Si -1.50 -2.15 -2.07; Si 1.50 2.15 -2.07; Si 2.54 -0.72 -2.08; Si -2.54 0.72 -2.08; Si 0.51 -1.44 -4.30; Si -0.51 1.44 -4.30; Ru 1.89 0.67 -0.17; Ru -1.89 -0.67 -0.17; Si -0.54 1.55 0.24; Si 0.54 -1.55 0.24; Ru -0.97 2.73 -2.20; Ru 0.97 -2.73 -2.20; Ru -1.92 -0.68 -4.21; Ru 1.92 0.68 -4.21"}}, {"site_under_the_outermost_atoms_Å": 4.2, "the_guest_lies": "in the site", "formation_energy_eV": {"rev-vdW-DF2": 3.02, "RPBE": 3.16, "BEEF-vdW": 3.31, "r²SCAN+rVV10": 3.58, "range": "0.56 eV, 17% of their mean size", "signs": "agree"}, "in_rev-vdW-DF2": {"move_off_the_site_Å": 0.02, "height_over_the_clean_face's_outermost_atoms_Å": -4.23, "nearest_neighbours_Å": {"Si": [2.63, 2.63, 2.64, 2.64, 2.65, 2.65, 2.73, 2.73], "Ru": [2.84, 2.84, 2.89, 2.89, 2.91, 2.91]}, "bader_charge_e": -0.25, "largest_move_of_a_film_atom_Å": 0.16, "it_and_its_neighbours_Å": "Ag 0.00 0.00 -4.23; Si 1.50 2.16 -4.19; Si -1.50 -2.16 -4.19; Si -0.51 1.44 -6.38; Si 0.51 -1.45 -6.38; Si 2.55 -0.73 -4.19; Si -2.55 0.73 -4.19; Si 0.51 -1.44 -1.96; Si -0.51 1.44 -1.96; Ru 1.90 0.67 -2.22; Ru -1.90 -0.67 -2.22; Ru 1.93 0.68 -6.27; Ru -1.93 -0.68 -6.27; Ru -0.98 2.74 -4.23; Ru 0.97 -2.74 -4.23"}}], "doubts": ["Some of these results are doubtful; see the notes after them."], "notes_on_the_results": {"doubts": ["The state at 4.2 Å may be a magnet, as its test with spin gave no usable energy."]}, "run_times": ["rev-vdW-DF2 single points on a crystal at several volumes in VASP, 3 runs (1 to 2 atoms): 347 to 370 s each on 16 vCPUs (AMD EPYC).", "RPBE single points on a crystal at several volumes in VASP, 3 runs (1 to 2 atoms): 27 to 45 s each on 16 vCPUs (AMD EPYC).", "BEEF-vdW single points on a crystal at several volumes in VASP, 3 runs (1 to 2 atoms): 384 to 431 s each on 16 vCPUs (AMD EPYC).", "r²SCAN+rVV10 single points on a crystal at several volumes in VASP, 3 runs (1 to 2 atoms): 89 to 132 s each on 16 vCPUs (AMD EPYC).", "a search with the learned potential PET-MAD, 4 runs (72 atoms): 47 to 60 s each on 16 vCPUs (AMD EPYC).", "rev-vdW-DF2 relaxation of a slab in VASP, with the learned potential PET-MAD choosing the steps, 5 runs (72 atoms): 981 to 1,338 s each on 16 vCPUs (AMD EPYC, Intel Xeon).", "rev-vdW-DF2 single point on a slab in VASP, with Bader's charges by critic2, 4 runs (72 atoms): 643 to 888 s each on 16 vCPUs (AMD EPYC).", "RPBE, BEEF-vdW and r²SCAN+rVV10 single points on a slab in VASP, 4 runs (72 atoms): 2,927 to 4,354 s each on 16 vCPUs (AMD EPYC).", "rev-vdW-DF2 test for spin in VASP, 4 runs (72 atoms): 1,760 to 4,299 s each on 16 vCPUs (AMD EPYC)."]}